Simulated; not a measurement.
{"series": "Dopants on 3.12% of the Mo sites of 2H-MoS₂ (5.8×10²⁰ cm⁻³)", "what_changes": "the dopant", "about": "These values are gathered from the members' own records, and the series may have further members that aren't given here. A pair of members is compared in the methods that have both. The methods disagree on it if two put it in opposite orders, each by more than any stated margin, and it's otherwise too close to tell if one is within that margin. Signs are counted likewise. A percentage is null where the mean size is within the margin. Agreement between methods doesn't show that they're right.", "quantities": [{"quantity": "free electrons for each dopant, with holes negative", "methods_and_checks": ["Plane-wave PAW calculations in VASP 6.6.1 (our patched build) of ordered supercells with the undoped lattice, on r²SCAN's structures (with rVV10 in a layered host), with no spin–orbit coupling. Our own script unfolds their bands onto the host's."], "members": [{"member": "V", "note": "In TASK the undoped host has a valley further into the gap than the edge that is followed.", "HSE06": -1.0, "r²SCAN": -1.0, "TASK": -1.0, "LAK": -1.0}, {"member": "Nb", "note": "In TASK the undoped host has a valley further into the gap than the edge that is followed.", "HSE06": -1.0, "r²SCAN": -1.0, "TASK": -1.0, "LAK": -1.0}, {"member": "Ta", "note": "In TASK the undoped host has a valley further into the gap than the edge that is followed.", "HSE06": -1.0, "r²SCAN": -1.0, "TASK": -1.0, "LAK": -1.0}, {"member": "Re", "note": "In LAK it has a moment. In TASK the undoped host has a valley further into the gap than the edge that is followed. In TASK and LAK it mixes so much with the band that its mass is rough.", "r²SCAN": 1.0, "TASK": 1.0, "LAK": 1.0}], "agreement": {"margin": 0.15, "all methods": {"on_each_member's_sign": {"agree": 4, "disagree": 0}, "on_each_pair's_order": {"agree": 3, "disagree": 0, "too_close_to_tell": 3}}, "TASK against r²SCAN": {"on_each_member's_sign": {"agree": 4, "disagree": 0}, "on_each_pair's_order": {"agree": 3, "disagree": 0, "too_close_to_tell": 3}, "mean_difference": 0.0, "mean_absolute_difference_as_percent_of_the_mean_size": 0.0, "mean_absolute_difference_in_changes_between_members_as_percent_of_their_mean_size": 0.0}, "LAK against r²SCAN": {"on_each_member's_sign": {"agree": 4, "disagree": 0}, "on_each_pair's_order": {"agree": 3, "disagree": 0, "too_close_to_tell": 3}, "mean_difference": 0.0, "mean_absolute_difference_as_percent_of_the_mean_size": 0.0, "mean_absolute_difference_in_changes_between_members_as_percent_of_their_mean_size": 0.0}, "HSE06 against r²SCAN": {"on_each_member's_sign": {"agree": 3, "disagree": 0}, "on_each_pair's_order": {"agree": 0, "disagree": 0, "too_close_to_tell": 3}, "mean_difference": 0.0, "mean_absolute_difference_as_percent_of_the_mean_size": 0.0, "mean_absolute_difference_in_changes_between_members_as_percent_of_their_mean_size": null}}}, {"quantity": "the change in the gap between the host's band edges, at the undoped lattice, in eV", "methods_and_checks": ["Plane-wave PAW calculations in VASP 6.6.1 (our patched build) of ordered supercells with the undoped lattice, on r²SCAN's structures (with rVV10 in a layered host), with no spin–orbit coupling. Our own script unfolds their bands onto the host's. None of these functionals has the carriers' dynamical screening, which narrows a real doped crystal's gap, and only the hybrid has part of their exchange. The gap's narrowing by carriers missed our check: for Si in β-Ga₂O₃ and Zn in GaAs, HSE06 gave only about 12% of that inferred from measurements, and the meta-GGAs about 5%. It missed our check on the differences between one host's dopants. The array's shape matters. For 147 dopants in two shapes of cell, scaled to one concentration, r²SCAN's change of gap differed by a median of 0.012 eV (28% of it), and for one in ten by over 0.04 eV, or more than its own size. The edges are the host's own, at Γ and at 0.53 of the way from Γ to K, and each is the mean of any states that the dopant splits, at one k-point of the cell. Its own states, a split-off one or another valley may lie further into the gap."], "members": [{"member": "V", "note": "In TASK the undoped host has a valley further into the gap than the edge that is followed.", "HSE06": -0.095, "r²SCAN": -0.038, "TASK": -0.049, "LAK": -0.043}, {"member": "Nb", "note": "In TASK the undoped host has a valley further into the gap than the edge that is followed.", "HSE06": -0.089, "r²SCAN": -0.033, "TASK": -0.043, "LAK": -0.037}, {"member": "Ta", "note": "In TASK the undoped host has a valley further into the gap than the edge that is followed.", "HSE06": -0.089, "r²SCAN": -0.033, "TASK": -0.045, "LAK": -0.038}, {"member": "Re", "note": "In LAK it has a moment. In TASK the undoped host has a valley further into the gap than the edge that is followed. In TASK and LAK it mixes so much with the band that its mass is rough.", "r²SCAN": -0.005, "TASK": -0.009, "LAK": -0.004}], "agreement": {"margin": 0.01, "all methods": {"on_each_member's_sign": {"agree": 3, "disagree": 0, "too_close_to_tell": 1}, "on_each_pair's_order": {"agree": 3, "disagree": 0, "too_close_to_tell": 3}}, "TASK against r²SCAN": {"on_each_member's_sign": {"agree": 3, "disagree": 0, "too_close_to_tell": 1}, "on_each_pair's_order": {"agree": 3, "disagree": 0, "too_close_to_tell": 3}, "mean_difference": -0.00925, "mean_absolute_difference_as_percent_of_the_mean_size": 33.9, "mean_absolute_difference_in_changes_between_members_as_percent_of_their_mean_size": 25.3}, "LAK against r²SCAN": {"on_each_member's_sign": {"agree": 3, "disagree": 0, "too_close_to_tell": 1}, "on_each_pair's_order": {"agree": 3, "disagree": 0, "too_close_to_tell": 3}, "mean_difference": -0.00325, "mean_absolute_difference_as_percent_of_the_mean_size": 13.8, "mean_absolute_difference_in_changes_between_members_as_percent_of_their_mean_size": 19.2}, "HSE06 against r²SCAN": {"on_each_member's_sign": {"agree": 3, "disagree": 0}, "on_each_pair's_order": {"agree": 0, "disagree": 0, "too_close_to_tell": 3}, "mean_difference": -0.0563, "mean_absolute_difference_as_percent_of_the_mean_size": 162.5, "mean_absolute_difference_in_changes_between_members_as_percent_of_their_mean_size": null}}}, {"quantity": "the change in the gap once the lattice is free, in eV", "methods_and_checks": ["Plane-wave PAW calculations in VASP 6.6.1 (our patched build) of ordered supercells with the undoped lattice, on r²SCAN's structures (with rVV10 in a layered host), with no spin–orbit coupling. Our own script unfolds their bands onto the host's. None of these functionals has the carriers' dynamical screening, which narrows a real doped crystal's gap, and only the hybrid has part of their exchange. The gap's narrowing by carriers missed our check: for Si in β-Ga₂O₃ and Zn in GaAs, HSE06 gave only about 12% of that inferred from measurements, and the meta-GGAs about 5%. It missed our check on the differences between one host's dopants. The array's shape matters. For 147 dopants in two shapes of cell, scaled to one concentration, r²SCAN's change of gap differed by a median of 0.012 eV (28% of it), and for one in ten by over 0.04 eV, or more than its own size. The edges are the host's own, at Γ and at 0.53 of the way from Γ to K, and each is the mean of any states that the dopant splits, at one k-point of the cell. Its own states, a split-off one or another valley may lie further into the gap. To that is added the undoped host's change of gap, in r²SCAN+rVV10, under the strain that would free the doped cell."], "members": [{"member": "V", "note": "In TASK the undoped host has a valley further into the gap than the edge that is followed.", "HSE06": -0.136, "r²SCAN": -0.079, "TASK": -0.09, "LAK": -0.084}, {"member": "Nb", "note": "In TASK the undoped host has a valley further into the gap than the edge that is followed.", "HSE06": -0.131, "r²SCAN": -0.075, "TASK": -0.085, "LAK": -0.078}, {"member": "Ta", "note": "In TASK the undoped host has a valley further into the gap than the edge that is followed.", "HSE06": -0.131, "r²SCAN": -0.075, "TASK": -0.086, "LAK": -0.079}, {"member": "Re", "note": "In LAK it has a moment. In TASK the undoped host has a valley further into the gap than the edge that is followed. In TASK and LAK it mixes so much with the band that its mass is rough.", "r²SCAN": -0.013, "TASK": -0.017, "LAK": -0.013}], "agreement": {"margin": 0.01, "all methods": {"on_each_member's_sign": {"agree": 4, "disagree": 0}, "on_each_pair's_order": {"agree": 3, "disagree": 0, "too_close_to_tell": 3}}, "TASK against r²SCAN": {"on_each_member's_sign": {"agree": 4, "disagree": 0}, "on_each_pair's_order": {"agree": 3, "disagree": 0, "too_close_to_tell": 3}, "mean_difference": -0.009, "mean_absolute_difference_as_percent_of_the_mean_size": 14.9, "mean_absolute_difference_in_changes_between_members_as_percent_of_their_mean_size": 11.1}, "LAK against r²SCAN": {"on_each_member's_sign": {"agree": 4, "disagree": 0}, "on_each_pair's_order": {"agree": 3, "disagree": 0, "too_close_to_tell": 3}, "mean_difference": -0.003, "mean_absolute_difference_as_percent_of_the_mean_size": 5.0, "mean_absolute_difference_in_changes_between_members_as_percent_of_their_mean_size": 8.1}, "HSE06 against r²SCAN": {"on_each_member's_sign": {"agree": 3, "disagree": 0}, "on_each_pair's_order": {"agree": 0, "disagree": 0, "too_close_to_tell": 3}, "mean_difference": -0.0563, "mean_absolute_difference_as_percent_of_the_mean_size": 73.8, "mean_absolute_difference_in_changes_between_members_as_percent_of_their_mean_size": null}}}, {"quantity": "the Fermi level's depth into the valence band, in eV", "methods_and_checks": ["Plane-wave PAW calculations in VASP 6.6.1 (our patched build) of ordered supercells with the undoped lattice, on r²SCAN's structures (with rVV10 in a layered host), with no spin–orbit coupling. Our own script unfolds their bands onto the host's. The rise of the absorption edge, or of the Fermi level over the valence edge, missed our check: for 10 donors in oxides and GaN, HSE06's was always above the measured one, by a median of 0.24 eV, or 82%, and the meta-GGAs' by 0.23 to 0.29 eV. It had the right order in 39 of the 41 pairs of one lab's samples that differ by over 0.05 eV. Between two shapes of cell, for 120 donors and acceptors in r²SCAN, the dopant's effect on the Fermi level differed by a median of 0.006 eV (2% of its depth), and for one in ten by over 0.04 eV (9%). Its effect on the mass differed by under 4% of the mass for nine in ten. "], "members": [{"member": "V", "note": "In TASK the undoped host has a valley further into the gap than the edge that is followed.", "HSE06": 0.318, "r²SCAN": 0.29, "TASK": 0.301, "LAK": 0.292}, {"member": "Nb", "note": "In TASK the undoped host has a valley further into the gap than the edge that is followed.", "HSE06": 0.325, "r²SCAN": 0.296, "TASK": 0.307, "LAK": 0.298}, {"member": "Ta", "note": "In TASK the undoped host has a valley further into the gap than the edge that is followed.", "HSE06": 0.323, "r²SCAN": 0.294, "TASK": 0.305, "LAK": 0.296}], "agreement": {"margin": 0.03, "all methods": {"on_each_member's_sign": {"agree": 3, "disagree": 0}, "on_each_pair's_order": {"agree": 0, "disagree": 0, "too_close_to_tell": 3}}, "r²SCAN against HSE06": {"on_each_member's_sign": {"agree": 3, "disagree": 0}, "on_each_pair's_order": {"agree": 0, "disagree": 0, "too_close_to_tell": 3}, "mean_difference": -0.0287, "mean_absolute_difference_as_percent_of_the_mean_size": 8.9, "mean_absolute_difference_in_changes_between_members_as_percent_of_their_mean_size": null}, "TASK against HSE06": {"on_each_member's_sign": {"agree": 3, "disagree": 0}, "on_each_pair's_order": {"agree": 0, "disagree": 0, "too_close_to_tell": 3}, "mean_difference": -0.0177, "mean_absolute_difference_as_percent_of_the_mean_size": 5.5, "mean_absolute_difference_in_changes_between_members_as_percent_of_their_mean_size": null}, "LAK against HSE06": {"on_each_member's_sign": {"agree": 3, "disagree": 0}, "on_each_pair's_order": {"agree": 0, "disagree": 0, "too_close_to_tell": 3}, "mean_difference": -0.0267, "mean_absolute_difference_as_percent_of_the_mean_size": 8.3, "mean_absolute_difference_in_changes_between_members_as_percent_of_their_mean_size": null}}}, {"quantity": "the holes' optical mass, in free electron masses", "methods_and_checks": ["Plane-wave PAW calculations in VASP 6.6.1 (our patched build) of ordered supercells with the undoped lattice, on r²SCAN's structures (with rVV10 in a layered host), with no spin–orbit coupling. Our own script unfolds their bands onto the host's. The masses missed our check against measured plasma energies: for 10 pairs of host and dopant, HSE06's median error was 32%, and the meta-GGAs' 19 to 34%. In HSE06, Mo in In₂O₃ got no mass, and counts as a miss. P in Ge was within 1%, Sn in In₂O₃ about 10% too light, C in GaAs 45% too heavy, and Nb in SrTiO₃ 65% too light. Two labs' masses for Al in ZnO themselves differ by a factor of 1.8. Between two shapes of cell, for 120 donors and acceptors in r²SCAN, the dopant's effect on the Fermi level differed by a median of 0.006 eV (2% of its depth), and for one in ten by over 0.04 eV (9%). Its effect on the mass differed by under 4% of the mass for nine in ten."], "members": [{"member": "V", "note": "In TASK the undoped host has a valley further into the gap than the edge that is followed.", "HSE06": 0.747, "r²SCAN": 0.838, "TASK": 0.801, "LAK": 0.83}, {"member": "Nb", "note": "In TASK the undoped host has a valley further into the gap than the edge that is followed.", "HSE06": 0.749, "r²SCAN": 0.835, "TASK": 0.799, "LAK": 0.827}, {"member": "Ta", "note": "In TASK the undoped host has a valley further into the gap than the edge that is followed.", "HSE06": 0.748, "r²SCAN": 0.835, "TASK": 0.799, "LAK": 0.828}], "agreement": {"margin": 0.06, "all methods": {"on_each_member's_sign": {"agree": 3, "disagree": 0}, "on_each_pair's_order": {"agree": 0, "disagree": 0, "too_close_to_tell": 3}}, "r²SCAN against HSE06": {"on_each_member's_sign": {"agree": 3, "disagree": 0}, "on_each_pair's_order": {"agree": 0, "disagree": 0, "too_close_to_tell": 3}, "mean_difference": 0.088, "mean_absolute_difference_as_percent_of_the_mean_size": 11.8, "mean_absolute_difference_in_changes_between_members_as_percent_of_their_mean_size": null}, "TASK against HSE06": {"on_each_member's_sign": {"agree": 3, "disagree": 0}, "on_each_pair's_order": {"agree": 0, "disagree": 0, "too_close_to_tell": 3}, "mean_difference": 0.0517, "mean_absolute_difference_as_percent_of_the_mean_size": 6.9, "mean_absolute_difference_in_changes_between_members_as_percent_of_their_mean_size": null}, "LAK against HSE06": {"on_each_member's_sign": {"agree": 3, "disagree": 0}, "on_each_pair's_order": {"agree": 0, "disagree": 0, "too_close_to_tell": 3}, "mean_difference": 0.0803, "mean_absolute_difference_as_percent_of_the_mean_size": 10.7, "mean_absolute_difference_in_changes_between_members_as_percent_of_their_mean_size": null}}}, {"quantity": "the holes' optical mass over that of the undoped host's rigid bands with as many, less one, in %", "methods_and_checks": ["Plane-wave PAW calculations in VASP 6.6.1 (our patched build) of ordered supercells with the undoped lattice, on r²SCAN's structures (with rVV10 in a layered host), with no spin–orbit coupling. Our own script unfolds their bands onto the host's. Between two shapes of cell, for 120 donors and acceptors in r²SCAN, the dopant's effect on the Fermi level differed by a median of 0.006 eV (2% of its depth), and for one in ten by over 0.04 eV (9%). Its effect on the mass differed by under 4% of the mass for nine in ten."], "members": [{"member": "V", "note": "In TASK the undoped host has a valley further into the gap than the edge that is followed.", "HSE06": -2.0, "r²SCAN": 2.0, "TASK": 2.0, "LAK": 2.0}, {"member": "Nb", "note": "In TASK the undoped host has a valley further into the gap than the edge that is followed.", "HSE06": -2.0, "r²SCAN": 2.0, "TASK": 2.0, "LAK": 2.0}, {"member": "Ta", "note": "In TASK the undoped host has a valley further into the gap than the edge that is followed.", "HSE06": -2.0, "r²SCAN": 2.0, "TASK": 2.0, "LAK": 2.0}], "agreement": {"margin": 8.0, "all methods": {"on_each_member's_sign": {"agree": 0, "disagree": 0, "too_close_to_tell": 3}, "on_each_pair's_order": {"agree": 0, "disagree": 0, "too_close_to_tell": 3}}, "r²SCAN against HSE06": {"on_each_member's_sign": {"agree": 0, "disagree": 0, "too_close_to_tell": 3}, "on_each_pair's_order": {"agree": 0, "disagree": 0, "too_close_to_tell": 3}, "mean_difference": 4.0, "mean_absolute_difference_as_percent_of_the_mean_size": null, "mean_absolute_difference_in_changes_between_members_as_percent_of_their_mean_size": null}, "TASK against HSE06": {"on_each_member's_sign": {"agree": 0, "disagree": 0, "too_close_to_tell": 3}, "on_each_pair's_order": {"agree": 0, "disagree": 0, "too_close_to_tell": 3}, "mean_difference": 4.0, "mean_absolute_difference_as_percent_of_the_mean_size": null, "mean_absolute_difference_in_changes_between_members_as_percent_of_their_mean_size": null}, "LAK against HSE06": {"on_each_member's_sign": {"agree": 0, "disagree": 0, "too_close_to_tell": 3}, "on_each_pair's_order": {"agree": 0, "disagree": 0, "too_close_to_tell": 3}, "mean_difference": 4.0, "mean_absolute_difference_as_percent_of_the_mean_size": null, "mean_absolute_difference_in_changes_between_members_as_percent_of_their_mean_size": null}}}, {"quantity": "the lattice's mean linear strain over the dopants' density, in Å³", "methods_and_checks": [{"for": ["V", "Nb", "Ta"], "about": "r²SCAN+rVV10 in VASP 6.6.1 (our patched build): the stress of an ordered supercell, relaxed at the undoped lattice, over the host's stiffness. Against measured lattices, for 17 dopants in Si, Ge, diamond, GaAs, GaSb and two oxides, the median error in the strain over the dopants' density was 0.25 Å³, or 9%, with every sign right, which passed our check. In those oxides, Nb's in SrTiO₃ was 1% too large, and Sn's in In₂O₃ 37% too small. It has no layered host."}, {"for": ["Re"], "about": "r²SCAN+rVV10 in VASP 6.6.1 (our patched build): the stress of an ordered supercell, relaxed at the undoped lattice, over the host's stiffness. Against measured lattices, for 17 dopants in Si, Ge, diamond, GaAs, GaSb and two oxides, the median error in the strain over the dopants' density was 0.25 Å³, or 9%, with every sign right, which passed our check. In those oxides, Nb's in SrTiO₃ was 1% too large, and Sn's in In₂O₃ 37% too small. It has no layered host. "}], "members": [{"member": "V", "note": "In TASK the undoped host has a valley further into the gap than the edge that is followed.", "r²SCAN+rVV10": -3.15}, {"member": "Nb", "note": "In TASK the undoped host has a valley further into the gap than the edge that is followed.", "r²SCAN+rVV10": -1.02}, {"member": "Ta", "note": "In TASK the undoped host has a valley further into the gap than the edge that is followed.", "r²SCAN+rVV10": -1.05}, {"member": "Re", "note": "In LAK it has a moment. In TASK the undoped host has a valley further into the gap than the edge that is followed. In TASK and LAK it mixes so much with the band that its mass is rough.", "r²SCAN+rVV10": -0.7}]}, {"quantity": "the strain across c over the dopants' density, in Å³", "methods_and_checks": [{"for": ["V", "Nb", "Ta"], "about": "r²SCAN+rVV10 in VASP 6.6.1 (our patched build): the stress of an ordered supercell, relaxed at the undoped lattice, over the host's stiffness. Against measured lattices, for 17 dopants in Si, Ge, diamond, GaAs, GaSb and two oxides, the median error in the strain over the dopants' density was 0.25 Å³, or 9%, with every sign right, which passed our check. In those oxides, Nb's in SrTiO₃ was 1% too large, and Sn's in In₂O₃ 37% too small. It has no layered host."}, {"for": ["Re"], "about": "r²SCAN+rVV10 in VASP 6.6.1 (our patched build): the stress of an ordered supercell, relaxed at the undoped lattice, over the host's stiffness. Against measured lattices, for 17 dopants in Si, Ge, diamond, GaAs, GaSb and two oxides, the median error in the strain over the dopants' density was 0.25 Å³, or 9%, with every sign right, which passed our check. In those oxides, Nb's in SrTiO₃ was 1% too large, and Sn's in In₂O₃ 37% too small. It has no layered host. "}], "members": [{"member": "V", "note": "In TASK the undoped host has a valley further into the gap than the edge that is followed.", "r²SCAN+rVV10": 1.61}, {"member": "Nb", "note": "In TASK the undoped host has a valley further into the gap than the edge that is followed.", "r²SCAN+rVV10": 4.48}, {"member": "Ta", "note": "In TASK the undoped host has a valley further into the gap than the edge that is followed.", "r²SCAN+rVV10": 4.43}, {"member": "Re", "note": "In LAK it has a moment. In TASK the undoped host has a valley further into the gap than the edge that is followed. In TASK and LAK it mixes so much with the band that its mass is rough.", "r²SCAN+rVV10": 0.27}]}, {"quantity": "the strain along c over the dopants' density, in Å³", "methods_and_checks": [{"for": ["V", "Nb", "Ta"], "about": "r²SCAN+rVV10 in VASP 6.6.1 (our patched build): the stress of an ordered supercell, relaxed at the undoped lattice, over the host's stiffness. Against measured lattices, for 17 dopants in Si, Ge, diamond, GaAs, GaSb and two oxides, the median error in the strain over the dopants' density was 0.25 Å³, or 9%, with every sign right, which passed our check. In those oxides, Nb's in SrTiO₃ was 1% too large, and Sn's in In₂O₃ 37% too small. It has no layered host."}, {"for": ["Re"], "about": "r²SCAN+rVV10 in VASP 6.6.1 (our patched build): the stress of an ordered supercell, relaxed at the undoped lattice, over the host's stiffness. Against measured lattices, for 17 dopants in Si, Ge, diamond, GaAs, GaSb and two oxides, the median error in the strain over the dopants' density was 0.25 Å³, or 9%, with every sign right, which passed our check. In those oxides, Nb's in SrTiO₃ was 1% too large, and Sn's in In₂O₃ 37% too small. It has no layered host. "}], "members": [{"member": "V", "note": "In TASK the undoped host has a valley further into the gap than the edge that is followed.", "r²SCAN+rVV10": -12.69}, {"member": "Nb", "note": "In TASK the undoped host has a valley further into the gap than the edge that is followed.", "r²SCAN+rVV10": -12.03}, {"member": "Ta", "note": "In TASK the undoped host has a valley further into the gap than the edge that is followed.", "r²SCAN+rVV10": -12.01}, {"member": "Re", "note": "In LAK it has a moment. In TASK the undoped host has a valley further into the gap than the edge that is followed. In TASK and LAK it mixes so much with the band that its mass is rough.", "r²SCAN+rVV10": -2.66}]}, {"quantity": "the scattering potential for holes, in eV Å³", "methods_and_checks": ["Plane-wave PAW calculations in VASP 6.6.1 (our patched build) of ordered supercells with the undoped lattice, on r²SCAN's structures (with rVV10 in a layered host), with no spin–orbit coupling. Our own script unfolds their bands onto the host's. The array folds host states near the valence edge onto each other, and the dopant's self-consistent potential mixes them. The scattering potential is the root-mean-square matrix element between those that first become nearly level, about 0.48 eV from the edge and 0.57 Å⁻¹ apart, times the cell's volume. Where a second band is nearly level at the same wavevector, the mean includes the element with it too, which may be zero by symmetry. In the Born approximation the rate of scattering between them goes as its square. It isn't a mobility, and says nothing of scattering between other states. It's left out where the dopant mixes them strongly with further levels. It hasn't been checked against measurements."], "members": [{"member": "V", "note": "In TASK the undoped host has a valley further into the gap than the edge that is followed.", "HSE06": 120.0, "r²SCAN": 87.0, "TASK": 96.0, "LAK": 91.0}, {"member": "Nb", "note": "In TASK the undoped host has a valley further into the gap than the edge that is followed.", "HSE06": 110.0, "r²SCAN": 84.0, "TASK": 92.0, "LAK": 86.0}, {"member": "Ta", "note": "In TASK the undoped host has a valley further into the gap than the edge that is followed.", "HSE06": 110.0, "r²SCAN": 86.0, "TASK": 96.0, "LAK": 90.0}], "agreement": {"margin": 10.0, "all methods": {"on_each_member's_sign": {"agree": 3, "disagree": 0}, "on_each_pair's_order": {"agree": 0, "disagree": 0, "too_close_to_tell": 3}}, "r²SCAN against HSE06": {"on_each_member's_sign": {"agree": 3, "disagree": 0}, "on_each_pair's_order": {"agree": 0, "disagree": 0, "too_close_to_tell": 3}, "mean_difference": -27.7, "mean_absolute_difference_as_percent_of_the_mean_size": 24.4, "mean_absolute_difference_in_changes_between_members_as_percent_of_their_mean_size": null}, "TASK against HSE06": {"on_each_member's_sign": {"agree": 3, "disagree": 0}, "on_each_pair's_order": {"agree": 0, "disagree": 0, "too_close_to_tell": 3}, "mean_difference": -18.7, "mean_absolute_difference_as_percent_of_the_mean_size": 16.5, "mean_absolute_difference_in_changes_between_members_as_percent_of_their_mean_size": null}, "LAK against HSE06": {"on_each_member's_sign": {"agree": 3, "disagree": 0}, "on_each_pair's_order": {"agree": 0, "disagree": 0, "too_close_to_tell": 3}, "mean_difference": -24.3, "mean_absolute_difference_as_percent_of_the_mean_size": 21.5, "mean_absolute_difference_in_changes_between_members_as_percent_of_their_mean_size": null}}}]}